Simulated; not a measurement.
{"material": "amorphous Ge₃₁Se₆₉", "family": "infrared chalcogenide glasses", "design": {"base": "Se", "second": "Ge", "second_percent": 31, "third": null, "third_percent": 0, "fourth": null, "fourth_percent": 0}, "nominal_atomic_percent": {"Ge": 31.0, "Se": 69.0}, "method": "One cell of this glass, which learned potentials quenched from the melt and DFT then relaxed. One cell's values scatter about the glass's. The melts were cooled under a load, which was chosen to bring six trial glasses near their measured densities. So fast a quench leaves more disorder than a real glass has, and the composition may really crystallise or unmix. VASP then calculated the cells in r²SCAN+rVV10 at one k-point, without spin. A cell counts as relaxed if no force is over 0.15 eV/Å. A learned potential proposes how the ions follow a strain or a field, and directions in which it slides are pinned. That can leave one cell's modulus a fifth too high. The moduli are Voigt's averages, an upper bound. Neighbours are counted within 0.4 Å of the sum of their covalent radii but not across four-membered rings, and their means are over the atoms. The mean bond length averages each kind of bond's median. The formation energy is from the elements' crystals and molecules, whose runs had their own cutoff and k-meshes, with no correction. The electrons' responses are plain r²SCAN's. The spectrum is of independent electrons on a finer mesh, with the empty bands raised by HSE06's shift. Tauc's line is fitted where α is 100,000 to 400,000 per cm. The index is at 1550 nm, from that spectrum alone. The index leaves out the defects' absorption, below the Tauc gap or under 0.25 eV in r²SCAN. A nearly gapless cell's index can be a fifth from the others'.", "check_against_measurements": {"summary": "Against measurements on chalcogenide films and glasses, this method's mean error, and its root-mean-square error in a change, were: density 3% low and 4% (32 cases, and 1 with no value); Young's modulus 14% low and 20% (32 cases); index 7% high and 11% (18 cases); dielectric constant κ 4% high and 24% (8 cases, and 2 with no value); Tauc gap 22% low and 29% (27 cases). Over amorphous materials of all sorts, they were 1% high and 2% for 50 bond lengths, and 1% high and 13% for 53 coordination numbers. Between like materials the Tauc gap did no better than predicting no change. There were too few cases to judge dielectric constant κ. No formation energy or thermal conductivity was compared.", "properties": {"density": {"bar": "met", "least_change_taken_as_resolved": "10%"}, "Young's modulus": {"bar": "missed, with an error in a change of 20%, against a bar of 13% and 44% for predicting no change", "least_change_taken_as_resolved": "22%"}, "refractive index": {"bar": "missed, with an error in a change of 11%, against a bar of 3.5% and 22% for predicting no change", "least_change_taken_as_resolved": "13%"}, "mean bond length": {"bar": "missed, with an error in a change of 2.7% among films, against a bar of 2% and 22% for predicting no change", "least_change_taken_as_resolved": "4%"}, "mean coordination number": {"bar": "missed, with an error in a change of 13% (15% among films), against a bar of 10% and 69% for predicting no change", "least_change_taken_as_resolved": "17%"}}, "failed": {"Tauc gap, between like materials": "an error in a change of 29%, against a bar of 9% and 24% for predicting no change"}}, "atoms_in_the_cell": {"Ge": 31, "Se": 69}, "density_g_per_cm3": 4.2, "youngs_modulus_gpa": 17.815, "mean_coordination": 2.62, "mean_bond_length_angstrom": 2.379, "formation_energy_ev_per_atom": -0.191, "static_dielectric_constant": 8.099, "refractive_index": 2.488, "tauc_gap_ev": 1.499, "bulk_modulus_gpa": 12.203, "shear_modulus_gpa": 7.088, "electronic_dielectric_constant": 6.088, "hse06_gap_between_levels_at_gamma_ev": 1.5, "failures": [], "structure_from_the_learned_potential": {"cubic_cell_side_angstrom": 14.525, "positions_angstrom": {"Ge": [[11.846, 2.691, 11.336], [5.784, 10.208, 5.048], [0.922, 0.998, 0.959], [5.524, 1.82, 4.691], [11.405, 3.66, 6.357], [8.145, 8.744, 10.631], [4.123, 7.765, 6.99], [2.135, 4.633, 7.08], [7.013, 4.139, 3.441], [13.652, 10.187, 5.281], [5.281, 0.658, 8.093], [0.363, 3.976, 1.787], [13.494, 10.924, 11.241], [1.276, 8.251, 7.328], [12.369, 4.668, 13.483], [0.279, 13.339, 3.655], [8.925, 13.027, 1.477], [8.733, 6.521, 2.218], [8.055, 13.491, 12.673], [4.553, 0.065, 11.648], [6.447, 13.119, 5.426], [5.792, 6.137, 10.963], [9.001, 4.942, 11.898], [11.31, 12.246, 3.204], [0.344, 8.999, 13.6], [11.948, 6.753, 4.57], [3.752, 3.225, 10.091], [1.538, 12.669, 12.986], [9.869, 11.216, 10.306], [12.558, 1.235, 8.043], [5.837, 7.658, 2.222]], "Se": [[10.632, 1.43, 6.602], [8.623, 4.21, 1.692], [13.155, 3.537, 7.952], [9.736, 14.267, 14.145], [3.875, 12.949, 13.191], [13.416, 5.658, 0.836], [6.618, 0.845, 12.518], [6.169, 14.445, 3.49], [3.809, 7.708, 14.086], [14.16, 14.199, 7.288], [8.817, 13.328, 10.463], [8.524, 10.048, 8.711], [4.419, 5.406, 6.977], [7.508, 2.964, 5.422], [1.486, 7.072, 14.381], [7.184, 11.498, 13.639], [3.852, 1.234, 6.251], [1.898, 2.864, 8.669], [12.652, 9.228, 14.437], [0.818, 12.353, 10.759], [9.811, 14.09, 3.421], [14.164, 0.619, 5.094], [4.435, 6.083, 1.165], [12.389, 11.305, 13.351], [9.034, 6.548, 9.986], [12.192, 4.401, 4.224], [0.39, 6.115, 7.71], [13.163, 4.684, 11.24], [1.302, 5.308, 3.523], [3.109, 1.907, 11.934], [6.597, 12.663, 1.068], [7.048, 5.818, 8.912], [2.011, 3.052, 0.373], [7.678, 8.081, 0.782], [14.458, 8.753, 11.261], [12.422, 0.638, 10.341], [4.425, 11.955, 5.892], [9.666, 5.267, 6.727], [13.253, 12.738, 1.98], [11.931, 2.373, 13.698], [1.604, 10.806, 14.468], [6.305, 8.541, 6.642], [10.677, 7.682, 2.778], [9.724, 9.679, 12.113], [11.144, 7.102, 6.787], [5.893, 2.654, 9.206], [4.709, 9.571, 2.993], [5.92, 8.48, 11.398], [12.048, 11.522, 9.447], [7.35, 14.369, 7.237], [7.053, 6.524, 4.059], [11.597, 11.351, 5.388], [0.104, 14.5, 13.512], [1.611, 3.499, 5.043], [9.565, 3.002, 10.697], [10.034, 10.936, 1.697], [4.856, 3.335, 2.969], [3.038, 8.758, 8.839], [3.55, 5.509, 10.785], [13.666, 1.985, 2.254], [13.804, 8.17, 3.978], [7.852, 11.33, 4.811], [1.107, 11.407, 4.741], [2.174, 14.073, 2.363], [4.304, 13.557, 9.506], [10.331, 5.972, 13.55], [2.53, 8.29, 5.31], [6.782, 4.819, 12.667], [13.901, 9.615, 7.582]]}}, "structure_relaxed_by_dft": {"cubic_cell_side_angstrom": 14.493, "positions_angstrom": {"Ge": [[11.981, 2.676, 11.277], [5.647, 10.231, 5.001], [0.924, 0.949, 0.935], [5.538, 1.885, 4.714], [11.442, 3.64, 6.322], [8.03, 8.83, 10.7], [4.133, 7.783, 6.954], [2.141, 4.627, 7.03], [7.088, 4.255, 3.588], [13.592, 10.11, 5.232], [5.362, 0.657, 8.098], [0.457, 3.944, 1.774], [13.432, 10.803, 11.211], [1.272, 8.227, 7.258], [12.421, 4.65, 13.464], [0.261, 13.251, 3.609], [8.782, 13.093, 1.598], [8.517, 6.627, 2.19], [8.012, 13.581, 12.78], [4.51, 0.062, 11.619], [6.419, 13.113, 5.472], [5.817, 6.097, 10.983], [9.099, 4.969, 11.784], [11.209, 12.224, 3.212], [0.311, 8.914, 13.654], [11.794, 6.756, 4.405], [3.783, 3.213, 10.058], [1.507, 12.564, 12.949], [9.813, 11.283, 10.431], [12.617, 1.186, 7.993], [5.228, 7.306, 2.001]], "Se": [[10.68, 1.392, 6.579], [8.603, 4.264, 1.763], [13.215, 3.482, 7.9], [9.543, 0.01, 14.34], [3.842, 12.85, 13.11], [13.427, 5.617, 0.887], [6.505, 0.9, 12.582], [6.066, 14.423, 3.524], [3.871, 7.601, 14.087], [14.229, 14.117, 7.245], [9.159, 13.526, 10.719], [8.234, 10.329, 8.899], [4.4, 5.409, 6.876], [7.565, 2.887, 5.478], [1.528, 7.036, 0.013], [7.2, 11.529, 13.695], [3.895, 1.245, 6.307], [1.918, 2.875, 8.651], [12.572, 9.234, 14.457], [0.783, 12.236, 10.715], [9.733, 14.066, 3.568], [14.221, 0.59, 5.065], [4.419, 5.365, 14.429], [12.417, 11.299, 13.332], [9.026, 6.715, 9.911], [12.145, 4.397, 4.159], [0.365, 6.09, 7.61], [13.356, 4.641, 11.271], [1.434, 5.274, 3.5], [3.023, 1.879, 11.86], [6.475, 12.663, 1.138], [7.065, 5.854, 8.925], [2.074, 2.968, 0.344], [7.354, 7.992, 0.72], [14.392, 8.632, 11.3], [12.607, 0.622, 10.307], [4.42, 12.012, 6.073], [9.678, 5.181, 6.764], [13.136, 12.743, 1.961], [11.964, 2.339, 13.641], [1.625, 10.713, 14.454], [6.276, 8.643, 6.682], [10.603, 7.689, 2.569], [9.655, 9.69, 12.195], [11.026, 7.098, 6.642], [5.946, 2.651, 9.248], [4.609, 9.665, 3.029], [5.822, 8.443, 11.439], [11.948, 11.334, 9.411], [7.426, 14.34, 7.251], [7.187, 6.547, 4.183], [11.535, 11.269, 5.362], [0.09, 14.411, 13.452], [1.599, 3.447, 5.012], [9.774, 3.105, 10.481], [9.928, 11.004, 1.628], [4.887, 3.485, 3.103], [2.995, 8.713, 8.823], [3.577, 5.509, 10.645], [13.677, 1.98, 2.257], [13.763, 8.093, 3.954], [7.775, 11.318, 4.8], [1.085, 11.317, 4.681], [2.154, 13.953, 2.312], [4.401, 13.489, 9.493], [10.415, 5.972, 13.476], [2.556, 8.365, 5.257], [6.895, 4.883, 12.709], [13.849, 9.569, 7.541]]}}, "run_times": ["melt and quench on a learned NEP in LAMMPS, and an anneal on PET-MAD-S 1.6, 6 runs (100 atoms): 1,072 to 1,331 s each on 4 vCPUs (AMD EPYC).", "r²SCAN+rVV10 relaxation in VASP, 6 runs (100 atoms): 404 to 2,516 s each on 16 vCPUs (AMD EPYC, Intel Xeon).", "r²SCAN response to a field in VASP, 4 runs (100 atoms): 1,483 to 2,771 s each on 16 vCPUs (AMD EPYC, Intel Xeon).", "r²SCAN+rVV10 force constants in VASP, 4 runs (100 atoms): 458 to 1,338 s each on 16 vCPUs (AMD EPYC, Intel Xeon).", "r²SCAN+rVV10 elastic constants in VASP, 6 runs (100 atoms): 740 to 1,268 s each on 16 vCPUs (AMD EPYC, Intel Xeon).", "HSE06 levels in VASP, 4 runs (100 atoms): 149 to 233 s each on 16 vCPUs (AMD EPYC).", "r²SCAN optical spectrum in VASP, 4 runs (100 atoms): 504 to 876 s each on 16 vCPUs (AMD EPYC, Intel Xeon)."]}